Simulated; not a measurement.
{"formula": "CrTaO4", "space_group": "P2/c", "property": "band gap", "method": {"name": "HSE06, without phonons or spin–orbit coupling, but for the values that name the coupling", "program": "dft", "known_error": "In our tests on 44 magnetic insulators of 3d metals, HSE06 missed the measured gap, mostly an edge of absorption, by 0.7 eV on average, and was usually too wide."}, "notes": ["Whether the gap is direct is judged in the zone of the magnetic cell, which is twice as large as the crystal's primitive cell and folds its bands.", "Excitations within a partly filled d shell can absorb light far below this gap.", "That is with the moments along c, and is only an estimate, since a magnet's band edges may be other states in the two methods.", "The remaining notes are on the crystal's structure and ground state.", "r²SCAN+U can choose the wrong magnetic order, or give one to a crystal that really has none."], "structure": {"cell": {"a": 4.585, "b": 5.579, "c": 5.015, "beta": 90.54}, "sites": [["Cr", "2e", 0, 0.149, 0.25], ["Ta", "2f", 0.5, 0.6739, 0.25], ["O", "4g", 0.2292, 0.1139, 0.9174], ["O", "4g", 0.2733, 0.3856, 0.4204]], "relaxed_in": "r²SCAN+U (U = 1 eV on Cr)", "starting_structure": "a calculated one from the Alexandria database"}, "values": {"band_gap_eV": 3.96, "gap_type": "indirect", "least_direct_gap_eV": 4.13, "band_gap_with_spin_orbit_eV": 3.94, "sizes_of_the_largest_moments_within_atomic_spheres_μB": {"Cr": 2.47}}, "measured": ["Measured on CrTaO4 (alloy, P42/mnm): band gap 2.82 eV (UV-vis diffuse reflectance)."], "ground_state": {"method": "r²SCAN+U", "program": "dft", "energy_above_hull_meV_per_atom": 0, "band_gap_eV": 2.63, "band_gap_with_spin_orbit_eV": 2.61, "magnetic_order": "antiferromagnetic"}, "notes_on_the_results": {"notes": ["The gap with spin–orbit coupling is HSE06's, less the 0.02 eV that the coupling takes from the gap in r²SCAN+U on this structure."]}, "run_times": {"this_property": ["HSE06 single point with band energies (24 atoms, 36 k-points, bands at 10 k-points, spin-polarised): 89 s on 16 vCPUs (AMD EPYC)."]}}